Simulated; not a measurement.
{"film": "amorphous InGaZnO₄ of low density (5.24 g/cm³)", "defect": "one N in place of an O", "series": "N atoms in place of O in amorphous InGaZnO₄ of low density (5.24 g/cm³), from site to site", "method": "Plane-wave PAW DFT in our DFT code, at the one k-point (¼, ¼, ¼) and at the film's own fixed lattice. r²SCAN found the structures, with the middle of a smooth cutoff at 330 eV in the searches and then at 540 eV. HSE06, DD-PBE0 and HISS are single points at those structures, at 510 eV. DD-PBE0 has 1/ε∞ = 0.307 of exact exchange, by the film's calculated ε∞, and HISS is a double range-separated hybrid. An even number of electrons was relaxed without spin, and then tested for a lower magnetic state in r²SCAN, but not in the hybrids. \"HSE06, relaxed\" is no single point, but has each structure converged again in HSE06. At each charge DFT relaxed starting structures about the site. Where a first round of those gave a form of the wanted sort, with an even number of electrons, a learned potential proposed more. The lowest form of that sort was taken, which needn't be the lowest in the cell. Where hops were searched, it then settled, step by step, into any lower minimum that it reaches with its charge kept, either over less than 0.2 eV or, if that minimum is no hop away, by a way no higher than its lowest hop. The film wasn't annealed about it. At −1 it's the ion N³⁻ at the chosen O's site, or within 2.5 Å of it. At 0 that N has one hole, and at +1 it's bonded to a neighbouring O, wherever the two then lie. A lone N with two holes, or one that is bonded to several O, wasn't searched. A single hole counts as trapped if two atoms have at least 0.45 of its spin in r²SCAN, by Hirshfeld's moments. r²SCAN tends to spread a hole, and to distort the film too little about it. It may find none where a hybrid would, and the hybrids' single points may bind one too weakly. That, or a missed form, would make the correlation energy U too low. A formation energy has the Fermi level at the same method's conduction edge, counts N from ½N₂ and O from ½O₂ at rest, and has Kumagai and Oba's correction for a charge's images. A level (q/q′) is the Fermi level at which those charges' lowest forms tie. Unless they say otherwise, levels are counted from the same method's conduction edge in the perfect cell, with its atoms at rest, so a positive one is in the band. The valence edge is that cell's highest filled level, and a level under it means that the holes would rather be in the band. Two charges' forms may lie at different places, and what is calculated from both then includes the energy of that move. The edges are from a 2×2×2 mesh through Γ. Electrons that spread over more than a quarter of the atoms are the band's, and give no value. Atoms' charges and spins, lengths and harmonic wavenumbers are r²SCAN's, the last with all but the defect's own atoms held. A free energy adds the ideal gases, those atoms' modes and an O₂'s spin states, less the chosen O's three modes for each O of the film that those atoms include or replace, and no other change in the film's vibrations or edges. To see whether the glass itself had relaxed, each of r²SCAN's forms was undone and relaxed, which can miss a gain. A form one hop away wasn't, and may include one. It's the end of a hop that was recorded, and others may end lower. In, Ga and Zn count as bonded to O, F or N within 2.65, 2.35 and 2.5 Å, and to Cl within 0.35 more. Two anions are bonded within 2.1 Å, or 2.3 with Cl. A metal's count of O leaves out an added O₂. Its bond to O is broken or made if it passes that length by 0.15 Å on both sides. Coordinates are in Å from the middle of the defect's anions, or from the O that has most of a lone hole, as are a form's distances to the chosen site and to other forms. The film's change leaves out any atom that is added or taken out, with its bonds.", "film's_making": "The film is modelled by 8 cubic, periodic and stoichiometric cells of 168 atoms, with no surface and no hydrogen of their own. A learned potential cooled each from a melt, at 10 K/ps from 1,900 to 700 K, in a swollen box that it then released, which left it less dense, with wider voids. r²SCAN relaxed the cells to zero pressure, though a cube keeps a shear stress of about 1 GPa, and aged them: it put a vacancy (neutral, and +2) or a proton at each O, or a hydride beside each metal atom, relaxed, undid that and relaxed again, and kept any form that was over 0.04 eV lower with no O–O or metal–metal bond. A wider search can still find lower ones. A sputtered or ALD film isn't made so, and its structure may differ.", "known_errors": "At 30 sites of ten such defects in three compositions, r²SCAN's search was repeated with up to twice the starts and other random shakes. Of their 55 forms, 51 kept their energy within 0.05 eV. The other four differed by 0.3 to 0.5 eV (20 to 35% of r²SCAN's mean gap), two each way, so a search can miss a lower form. In cells four times as large, relaxed again in r²SCAN at the lower cutoff and with no new search, 55 formation energies moved by 0.13 eV, and 39 levels by 0.12 (root mean squares; both about 9% of that gap). Those of charged added O, of two holes and of two trapped electrons moved by up to 0.5. At the same structures, 16 r²SCAN levels differed in VASP by 0.04 eV, and 47 formation energies by 0.08 (root mean squares; 3 and 6% of that gap). From each method's conduction edge, 27 two-electron levels of added O, and of N, F or Cl in an O's place, lay on average 0.60 eV higher in r²SCAN than in the RPA with G₀W₀'s edge, and 0.42 higher in HSE06 (20 and 14% of G₀W₀'s gap). DD-PBE0's and HISS's differed from the RPA's by 2 and 4% of it (root mean squares).", "lab_check": "No energy or level of this defect in an amorphous film was compared with a measurement, so those and their trends with composition are unchecked. In crystals, the enthalpies of making Zn₃N₂, GaN and InN from their metals' oxides and N₂, with O₂ given off, were compared with measured ones, at 298 K and with r²SCAN's harmonic modes. HSE06's were 8% too low (0.39 eV for each N; a root mean square), which misses our bar of 0.2 eV, DD-PBE0's 8%, r²SCAN's 6% and HISS's 3%. HSE06's changes between metals were off by 22% of the measured changes, within our bar of 50%. In crystalline ZnO, the (0/−1) level's depth under the conduction edge was compared with a measured optical threshold. HSE06's was 45% too shallow (0.95 eV), which misses our bar of 0.3 eV, r²SCAN's 72%, DD-PBE0's 30% and HISS's 27%, though a threshold can overstate a level's depth. There HSE06 puts most of the neutral form's hole on N, as is observed. The level's change between oxides is unchecked. HSE06's gap of amorphous InGaZnO₄ is 21% under measured ones, and DD-PBE0's and HISS's are 8 to 9% over.", "cell": {"atoms": "In24 Ga24 Zn24 O96", "side_Å": 13.47, "film's_density_g/cm³": 5.24}, "site": "cell 3, site 156 (Ga2Zn), an O that was chosen at random, apart from its cell's others", "that_O_in_the_perfect_film": {"its_metals_(and_how_many_O_each_has)": "Ga at 1.80 Å (4 O), Ga at 1.87 Å (4 O), Zn at 1.95 Å (4 O)", "Bader_charge_e": -1.32, "electron's_potential_energy_over_the_mean_at_O_eV": -0.22, "atoms_within_3.5_Å_of_it_xyz": "O 0.00 0.00 0.00; Ga 0.92 -1.16 -1.02; Ga -1.78 0.51 0.20; Zn 0.56 0.54 1.78; O -1.39 1.00 1.97; O 2.36 1.21 1.21; O -2.79 -0.96 -0.19; O -2.13 1.92 -0.88; O 0.58 -2.95 -0.63; O 2.73 -0.76 -1.26; O 0.66 -1.44 -2.81"}, "cell's_gap_eV": {"r²SCAN": 1.25, "HSE06": 2.36, "DD-PBE0": 3.6, "HISS": 3.22, "HSE06, relaxed": 2.39}, "calculated_static_permittivity_in_the_correction": 10.0, "charges": [{"charge": "+1", "starting_structures": "33, of which 2 shared their charge with a band, or had no bond to hold it", "it_is": "N bonded to an O", "bonds": ["O–N at 1.513 Å"], "its_anions": [{"atom": "O", "its_metals_(and_how_many_O_each_has)": "Ga at 1.90 Å (4 O), In at 2.42 Å (5 O)", "Bader_charge_e": -0.89}, {"atom": "N", "its_metals_(and_how_many_O_each_has)": "Ga at 1.91 Å (3 O), Zn at 2.00 Å (3 O), Ga at 2.02 Å (3 O)", "Bader_charge_e": -0.91}], "from_the_chosen_site_Å": 1.31, "film's_change": {"furthest_move": "Zn by 1.18 Å", "move_over_0.5_Å": "1 Zn and 2 O", "bonds_broken": "1 In–O and 3 Zn–O", "bonds_made": "3 Zn–O"}, "atoms_within_3.5_Å_xyz": "O 0.60 0.41 0.21; N -0.60 -0.41 -0.21; Zn -0.95 -1.09 1.64; Ga -0.03 -1.65 -1.55; Ga 0.94 2.27 -0.01; Ga -2.55 0.12 -0.22; In 2.77 0.00 -0.78; O 1.73 -1.25 -1.97; O -2.59 0.06 1.65; O 0.31 -0.63 2.99; O -0.60 3.13 -0.04; O 2.08 1.99 -1.42; Zn 2.24 -0.49 2.51; O 3.15 -1.04 0.95", "its_own_atoms'_wavenumbers_cm⁻¹": [809, 692, 473, 434, 315, 259], "formation_energy_eV": {"r²SCAN": 5.88, "HSE06": 6.06, "DD-PBE0": 6.7, "HISS": 6.75, "HSE06, relaxed": 6.12}, "of_which_the_images'_correction_in_r²SCAN_eV": 0.1, "to_add_for_a_free_energy_eV": {"against": "1 bar of N₂ and 0.2 bar of O₂"}}, {"charge": "0", "starting_structures": "6, of which 1 shared their charge with a band, or had no bond to hold it", "its_anions": [{"atom": "N", "its_metals_(and_how_many_O_each_has)": "Ga at 1.85 Å (3 O), Ga at 1.91 Å (3 O), Zn at 1.92 Å (3 O)", "Bader_charge_e": -1.17, "spin": 0.78}], "atoms_with_at_least_0.1_of_the_hole's_spin": [{"atom": "N", "its_metals_(and_how_many_O_each_has)": "Ga at 1.85 Å (3 O), Ga at 1.91 Å (3 O), Zn at 1.92 Å (3 O)", "Bader_charge_e": -1.17, "spin": 0.78, "is_the_defect's_own_atom": true}], "from_the_chosen_site_Å": 0.15, "film's_change": {"furthest_move": "O by 0.60 Å", "move_over_0.5_Å": "1 O", "bonds_broken": "1 In–O"}, "atoms_within_3.5_Å_xyz": "N 0.00 0.00 0.00; Ga 0.98 -1.06 -1.15; Ga -1.78 0.69 0.18; Zn 0.59 0.58 1.73; O -1.38 1.21 1.93; O -2.79 -0.82 -0.17; O 2.37 1.34 1.15; O 0.62 -2.85 -0.74; O -2.12 2.03 -1.00; O 2.77 -0.61 -1.39; O 0.66 -1.35 -2.93", "formation_energy_eV": {"r²SCAN": 4.51, "HSE06": 4.62, "DD-PBE0": 4.64, "HISS": 4.69, "HSE06, relaxed": 4.63}}, {"charge": "−1", "starting_structures": "25", "it_is": "a nitride ion", "its_anions": [{"atom": "N", "its_metals_(and_how_many_O_each_has)": "Ga at 1.79 Å (3 O), Ga at 1.84 Å (3 O), Zn at 1.88 Å (3 O)", "Bader_charge_e": -1.58}], "from_the_chosen_site_Å": 0.31, "film's_change": {"furthest_move": "O by 0.83 Å", "move_over_0.5_Å": "2 O", "bonds_broken": "1 In–O", "bonds_made": "1 In–O"}, "atoms_within_3.5_Å_xyz": "N 0.00 0.00 0.00; Ga 0.74 -1.35 -0.91; Ga -1.80 0.26 0.28; Zn 0.49 0.16 1.81; O -1.53 0.75 2.10; O 2.37 1.00 1.35; O -2.36 1.64 -0.81; O 2.65 -1.15 -1.21; O -2.95 -1.18 -0.02; O 0.41 -1.69 -2.72; O 0.44 -3.19 -0.54; O 0.48 3.32 0.57; Ga 2.14 2.65 0.62; In -1.01 3.22 -0.89", "its_own_atoms'_wavenumbers_cm⁻¹": [859, 611, 317], "highest_filled_Kohn–Sham_level,_where_it's_over_the_valence_edge_and_lies_at_the_defect,_from_the_conduction_edge_eV": {"r²SCAN": -0.56, "HSE06": -1.41, "DD-PBE0": -2.58, "HISS": -2.11, "HSE06, relaxed": -1.42}, "formation_energy_eV": {"r²SCAN": 4.25, "HSE06": 4.07, "DD-PBE0": 3.62, "HISS": 3.92, "HSE06, relaxed": 4.04}, "of_which_the_images'_correction_in_r²SCAN_eV": 0.13, "to_add_for_a_free_energy_eV": {"against": "1 bar of N₂ and 0.2 bar of O₂", "100 °C": -0.05}}], "between_the_charges'_forms_in_r²SCAN_Å": {"+1 and 0": 1.3, "+1 and −1": 1.1, "0 and −1": 0.4}, "levels_from_the_conduction_edge_eV": {"(+1/−1)": {"r²SCAN": -0.82, "HSE06": -0.99, "DD-PBE0": -1.54, "HISS": -1.42, "HSE06, relaxed": -1.04}, "(+1/0)": {"r²SCAN": -1.37, "HSE06": -1.44, "DD-PBE0": -2.07, "HISS": -2.06, "HSE06, relaxed": -1.49}, "(0/−1)": {"r²SCAN": -0.26, "HSE06": -0.55, "DD-PBE0": -1.02, "HISS": -0.77, "HSE06, relaxed": -0.59}}, "those_levels_over_the_valence_edge_eV": {"(+1/−1)": {"r²SCAN": 0.43, "HSE06": 1.36, "DD-PBE0": 2.06, "HISS": 1.8, "HSE06, relaxed": 1.35}, "(+1/0)": {"r²SCAN": -0.13, "HSE06": 0.92, "DD-PBE0": 1.54, "HISS": 1.16, "HSE06, relaxed": 0.89}, "(0/−1)": {"r²SCAN": 0.98, "HSE06": 1.81, "DD-PBE0": 2.58, "HISS": 2.45, "HSE06, relaxed": 1.8}}, "correlation_energy_U,_the_second_electron's_level_less_the_first's_eV": {"r²SCAN": 1.11, "HSE06": 0.89, "DD-PBE0": 1.05, "HISS": 1.29, "HSE06, relaxed": 0.9}, "stablest_of_these_charges_at_the_conduction_edge,_before_any_hop": {"r²SCAN": "−1", "HSE06": "−1", "DD-PBE0": "−1", "HISS": "−1", "HSE06, relaxed": "−1"}, "those_methods_agree_on_it": true, "formation_energy_of_this_site's_bare_vacancy,_before_any_settling_elsewhere,_by_charge_eV": {"+2": {"r²SCAN": 3.17, "HSE06": 3.35, "DD-PBE0": 4.47, "HISS": 4.38, "HSE06, relaxed": 3.42}, "0": {"r²SCAN": 3.5, "HSE06": 3.47, "DD-PBE0": 3.68, "HISS": 4.14, "HSE06, relaxed": 3.48}}, "energy_of_filling_it_from_½N₂,_with_electrons_at_the_conduction_edge_eV": {"from charge 0 to −1": {"r²SCAN": 0.75, "HSE06": 0.6, "DD-PBE0": -0.06, "HISS": -0.23, "HSE06, relaxed": 0.56}, "from charge +2 to −1": {"r²SCAN": 1.08, "HSE06": 0.72, "DD-PBE0": -0.85, "HISS": -0.47, "HSE06, relaxed": 0.61}}, "notes": ["In r²SCAN the level (+1/0) is under the valence edge, so that charge's holes would rather be in the band."], "note_on_the_runs": "A run of rough relaxations has up to four, with the time of all and the steps of the longest.", "run_times": ["rough r²SCAN relaxations of a search, in our DFT code, 25 runs (168 atoms): 235 to 954 s each on 4 vCPUs (AMD EPYC, Intel Xeon).", "relaxations with a learned potential, and not DFT, 2 runs (168 atoms): 5 to 9 s each on one shared H100.", "r²SCAN relaxation and single point, in our DFT code, 6 runs (168 atoms): 263 to 704 s each on 8 vCPUs (AMD EPYC, Intel Xeon).", "single points in HSE06, DD-PBE0, HISS, with the search for lower states, in our DFT code, 3 runs (168 atoms): 51 to 94 s each on one H100.", "HSE06 relaxation and single point, in our DFT code, 3 runs (168 atoms): 24 to 49 s each on one H100.", "r²SCAN force constants by finite differences, in our DFT code, 3 runs (168 atoms): 314 to 952 s each on 8 vCPUs (Intel Xeon).", "the molecule N₂ in each method, with its modes, in our DFT code (2 atoms): 323 s on 8 vCPUs (Intel Xeon).", "the molecule O₂ in each method, in our DFT code (2 atoms): 46 s on one H200.", "rough r²SCAN relaxations of a search, in our DFT code (168 atoms): 80 s on 8 vCPUs (AMD EPYC).", "single points in HSE06, DD-PBE0, HISS, with the search for lower states, in our DFT code (168 atoms): 42 s on one H200.", "HSE06 relaxation and single point, in our DFT code (168 atoms): 24 s on one H200.", "single points in r²SCAN, HSE06, DD-PBE0, HISS, with the search for lower states, in our DFT code (168 atoms): 137 s on one H200.", "single points in HSE06, with the search for lower states, in our DFT code (168 atoms): 43 s on one H200."]}